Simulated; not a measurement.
{"formula": "CdZnTe2", "space_group": "Cm", "property": "spin–orbit splittings at the band edges", "method": {"name": "r²SCAN with spin–orbit coupling", "program": "dft", "known_error": "In our tests on 11 semiconductors with no atom heavier than tellurium, r²SCAN's split-off energies were typically 5% under the measured ones (in Carrier and Wei, arXiv:cond-mat/0403409), while its gaps are usually too narrow, and its spin splittings have had only one test against measurement (Sakano et al., arXiv:1205.3005)."}, "notes": ["The bands, and so the gap, were made self-consistent with spin–orbit coupling, with no atom moved.", "The remaining notes are on the crystal's structure and ground state.", "The gap in r²SCAN+rVV10 is typically 20 to 30% too narrow, by our tests.", "With spin–orbit coupling a gap in r²SCAN+rVV10 is usually too narrow, so it needn't be nearer the real one than the gap without."], "values": {"r²SCAN_gap_without_the_coupling_eV": 1.44, "r²SCAN_gap_with_the_coupling_eV": 1.19, "valence_top_at": "Γ", "conduction_bottom_at": "Γ", "valence_spin_splitting_meV": 0, "valence_spin_splitting_coefficient_α_eV_Å": "under 0.05", "conduction_spin_splitting_meV": 0, "conduction_spin_splitting_coefficient_α_eV_Å": "under 0.05"}, "structure": {"cell": {"a": 14.74, "b": 4.433, "c": 7.747, "beta": 99.74}, "sites": [["Cd", "2a", 0, 0, 0], ["Cd", "2a", 0.2449, 0, 0.7371], ["Zn", "2a", 0.4938, 0, 0.4858], ["Zn", "2a", 0.7488, 0, 0.2468], ["Te", "2a", 0.1938, 0, 0.0712], ["Te", "2a", 0.4383, 0, 0.7911], ["Te", "2a", 0.6753, 0, 0.5347], ["Te", "2a", 0.9306, 0, 0.3174]], "relaxed_in": "r²SCAN+rVV10", "starting_structure": "a calculated one from the Alexandria database"}, "ground_state": {"method": "r²SCAN+rVV10", "program": "dft", "energy_above_hull_meV_per_atom": 8, "magnetic_order": "none"}, "notes_on_the_results": {"notes": ["Without the coupling, the valence edge at Γ has three levels within 78 meV. With it, the second pair of levels there lies 48 meV lower than the first, and the third 837 meV lower. The closest fit to one threefold level has a split-off energy of 812 meV. That doesn't count as a value, since without the coupling another level lies 712 meV lower, and the coupling here may be strong enough to mingle the two.", "Without the coupling, the conduction edge isn't a threefold level that lies clear of the other bands, so it gets no split-off energy.", "Spins at the valence edge: the band's two branches lie within 1 meV of each other. Near Γ they have no splitting that is linear in k, or one with a coefficient under 0.05 eV Å.", "Spins at the conduction edge: the band's two branches lie within 1 meV of each other. Near Γ they have no splitting that is linear in k, or one with a coefficient under 0.05 eV Å."]}, "run_times": {"this_property": ["r²SCAN single point, 2 runs (8 atoms): 8 s (36 k-points) and 20 s (160 k-points) on 4 vCPUs (AMD EPYC).", "r²SCAN single point with band energies, 2 runs (8 atoms, 36 k-points): 9 s (bands at 11 k-points) and 29 s (bands at 100 k-points) on 4 vCPUs (AMD EPYC).", "r²SCAN+SOC single point with band energies (8 atoms, 36 k-points, with a search for the band edges over many further k-points): 32 s on 16 vCPUs (AMD EPYC).", "Together these used 13 vCPU-minutes."]}}